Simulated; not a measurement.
{"formula": "EuAu2", "space_group": "Imma", "property": "magnetic ordering temperature, exchange couplings and magnons", "method": {"name": "r²SCAN+U (U = 5.4 eV on Eu) linear response, with a classical Monte Carlo", "program": "The DFT code and UppASD 6.0.2"}, "notes": ["The spins are turned slightly, with all the electrons free to relax, and the energy is mapped on E = −Σ J e·e over pairs of unit vectors, so a positive J favours parallel spins.", "The Curie–Weiss temperature is much rougher than an ordering temperature, and can have the wrong sign where couplings compete.", "A coupling's neighbours are the number of such pairs that an atom of its first site has, on average.", "The values leave out spin–orbit coupling.", "The remaining notes are on the crystal's structure and ground state.", "r²SCAN puts Eu's filled 4f levels too high, which narrows the gap of a compound of divalent Eu or closes it, and its volume can be 5% too small.", "r²SCAN can choose the wrong magnetic order in a metal."], "caution": "Some of these results are doubtful; see the notes after them.", "values": {"curie_temperature_K": 25, "mean_field_temperature_K": 31, "curie_weiss_temperature_K": 31, "model_keeps_the_order": true, "magnon_bandwidth_meV": 4.8, "mean_spins_with_what_they_induce_μB": {"Eu": 7.13}, "chief_couplings": [{"pair": "Eu–Eu", "distance_Å": 3.69, "neighbours": 2, "J_meV": 1.9}, {"pair": "Eu–Eu", "distance_Å": 4.72, "neighbours": 2, "J_meV": -0.65}, {"pair": "Eu–Eu", "distance_Å": 5.26, "neighbours": 2, "J_meV": -0.46}, {"pair": "Eu–Eu", "distance_Å": 5.98, "neighbours": 12, "J_meV": 0.41}, {"pair": "Eu–Eu", "distance_Å": 7.91, "neighbours": 2, "J_meV": 0.35}, {"pair": "Eu–Eu", "distance_Å": 8.5, "neighbours": 2, "J_meV": 0.4}]}, "structure": {"cell": {"a": 4.72, "b": 7.283, "c": 8.223}, "sites": [["Eu", "4e", 0, 0.25, 0.0361], ["Au", "8h", 0, 0.0397, 0.6636]], "relaxed_in": "r²SCAN", "starting_structure": "a calculated one from the Materials Project"}, "ground_state": {"method": "r²SCAN", "program": "dft", "energy_above_hull_meV_per_atom": 0, "magnetic_order": "ferromagnetic"}, "notes_on_the_results": {"notes": ["Europium's couplings are weak, so they can be sensitive to the PAW data, to the U, and to the orbitals on which that acts, which here are orthogonalised pseudo-atomic ones.", "In this calculation it is a metal.", "All of one atom's couplings add up to: Eu +8.10 meV. The model fades them out between 12 and 24 Å, and each sum is of the faded ones, though the chief couplings are given whole.", "In the model this order is stable against every small turn, so no spiral, canting or other order lies lower.", "Couplings that oppose this order cancel 40% of those that favour it. The Monte Carlo's figure is sensitive to errors in that share.", "The magnons are from linear spin-wave theory without anisotropy, and the stiffness D of ħω = Dq² is 15 meV Å², the geometric mean of three principal values that run from 10 to 30. That is an exchange stiffness A of 0.61 pJ/m. But the long waves depend too much on distant couplings for that to be given as a value. The higher magnons would be broadened by the electrons' spin flips.", "The response is on a k-mesh of 756 points, with a smearing of 0.1 eV.", "A metal's distant couplings converge slowly. In our test on 142 metals of up to 16 atoms, by the force theorem, a k-mesh 1.5 times as fine, with the couplings faded out by 36 Å, changed the mean-field temperature by a median 1%. It changed those stiffnesses and magnon speeds that we would give as values by a median 3%, and one in ten by over 14%, and it reversed the order's stability against small turns in 9 of the metals.", "The remaining notes are on the crystal's structure and ground state.", "Spin–orbit coupling takes the ground state's density of states at the Fermi level from 0.42 to 0.59 per eV per atom. So large a change may come from a sharp peak, and is then unreliable."]}, "run_times": {"this_property": ["r²SCAN+U single point (6 atoms, 96 k-points, spin-polarised, light settings): 9 s on 4 vCPUs (AMD EPYC).", "r²SCAN+U single point with exchange couplings (6 atoms, 756 k-points, spin-polarised): 14 min on 8 vCPUs (Intel Xeon).", "UppASD, classical Heisenberg Monte Carlo temperature scan with the model's ground state and spin waves (2 spins and 824 couplings per cell, supercells of some thousands of spins): 5.8 min on 2 vCPUs (AMD EPYC).", "Together these used 2.1 vCPU-hours."]}}